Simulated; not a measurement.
{"title": "Selective deposition: the packing of a layer of FC₆H₄NH₂ [4-fluoroaniline] on amorphous SiO₂ with 4.1 OH per nm²", "series": [{"series": "Selective deposition: a layer of FC₆H₄NH₂ [4-fluoroaniline] on each surface", "what_changes": "the surface"}, {"series": "Selective deposition: a layer of each inhibitor on amorphous SiO₂ with 4.1 OH per nm²", "what_changes": "the inhibitor"}], "layer": "a layer of C₆H₅NF from FC₆H₄NH₂, held by N–Si bonds, in place of some of the face's OH", "equation": "FC₆H₄NH₂ + OH* → C₆H₅NF* + H₂O", "notation": "A star marks what is bound to the surface.", "method": {"slab": "The slab was cut from a glass that the learned potential PET-MAD-S 1.6 quenched from the melt, and that r²SCAN+rVV10 relaxed to zero stress. Its lower part is held, and the cut bonds there are capped with H or OH. That potential chose which silanols to condense, and annealed the top, and r²SCAN+rVV10 then chose among several forms. For this record DFT relaxed all but the 34 held atoms of the slab's 101 (Si₂₉H₁₂O₆₀), in a periodic cell of 12.05 by 12.04 Å at 91° (1.45 nm²) that is 30 Å high.", "dft": "Plane-wave PAW DFT, with a cutoff of 570 eV (around which the plane waves fade out), the Γ point alone, Gaussian smearing of 0.01 eV and a dipole correction. Each gas is one molecule in a box, at the same cutoff. Structures were converged on r²SCAN+rVV10's own forces, nearly always to 0.04 eV/Å, and to 0.1 unless a doubt says otherwise, by our optimiser, in which a learned potential only chooses the next point. Each energy is then a single point with a search for lower electronic states, magnetic ones included. The values in HSE06-D3(BJ), optB88-vdW, rev-vdW-DF2 and ωB97M-V are such single points on r²SCAN+rVV10's structures, and not those methods' own minima or saddles.", "form": "Its form is the product of a first reaction on the clean face: condensation of its N–H with the face's O–H group.", "search": "Molecules were added one at a time, from 477 starts in all, which the potential PET-MAD (PET-MAD-S 1.6, learned from r²SCAN without spin), with D3(BJ) added, relaxed and ranked. In that search each took the lowest site that was left, and the earlier ones kept theirs, though DFT may have preferred other sites at each coverage. The best were also annealed from 450 K with a second learned potential. At each listed coverage DFT took a few steps from the best few of each search, and relaxed the lowest. A lower packing may exist."}, "known_errors": ["This method's transition states missed our check against measurements: r²SCAN+rVV10 put 18 of 19, mostly of small molecules on silicon and metals, lower against the gas than experiments do, and was off by 0.38 eV on average (76% of their mean size, or 3.7 decades in a rate at 250 °C), and rev-vdW-DF2 by 0.30 eV (59%). A second check judged r²SCAN+rVV10's mean errors by pass marks that we fixed beforehand. Its measurements are mostly of small molecules, and its desorptions mostly of weakly bound ones, near 200 K. The 55 free-energy barriers to desorption from metals were 22% off, mostly too high, which passes, but is no better than guessing one value for all (rev-vdW-DF2 was 30% off, mostly too low, and misses). Without Au and Ag r²SCAN+rVV10's error is 32%, which would miss. The 31 on bare oxides and graphite were 18% off, which passes (rev-vdW-DF2 was 29% off, and misses). The 20 prefactors of desorption were 1.5 decades off, mostly too high, which only just passes, but is no better than guessing one value for all. The 16 free-energy barriers to a first reaction on metals were 26% off, mostly too low, which misses (rev-vdW-DF2 was 26% off, mostly too low, and misses). The 14 free-energy barriers to a layer's decomposition on metals were 51% off, mostly too high, which misses, and is no better than guessing one value for all (rev-vdW-DF2 was 50% off, and misses). The worst was four times too high, in a perfect layer that left its fragments no free site, and 3 more layers gave no value. The 10 chances that a precursor reacts at a collision were 4.2 decades off, too high in 8, which misses, and is no better than guessing one value for all (rev-vdW-DF2 was 4.0 decades off, too high in 8, and misses). About half of those references are our estimates from the dose that saturates a face, whereas the calculation is for its best site. The 12 chances that H₂ or CH₄ reacts at a collision with a metal were 1.6 decades off, too high in 12, which passes (rev-vdW-DF2 was 1.0 decades off, too high in 10, and passes). The 43 full layers' densities were 27% off, which misses. On metals the outcome was right for 42 of 43 molecules that react on heating, and 18 of 27 that leave whole, which misses. Another 5 of its slowest cases hadn't ended. No rate was checked for a precursor of Mo, Ru or Hf, on a native oxide, or for any precursor on a layer.", "Of 30 random early layers that were searched again, twice as hard and from another seed, 28 (nine on conductors) were compared in r²SCAN+rVV10, as the other two had since been given another form. The full layer's count changed in 10 (36%), by one molecule in seven and by two in three, so its density is rough. At the same coverage the mean energy of adding moved by 0.05 eV on average (4% of its mean size), either way. The first molecule's moved by over 0.1 eV in five, and by 0.69 eV (32%) at most.", "This is one patch of 1.5 nm² of one glass, whose sites differ from each other and from other patches'. It has strained small rings, and hollows about 5 Å deep.", "Every molecule takes one form, that of the first on the clean face, and counts only if it lies about as close to the face as that. Later reactions, such as further bonds to the face or cross-links, are left out, as are the barriers to adding each molecule. The cell holds a whole number of molecules, so the density comes in steps of 0.69 per nm². A real layer has disorder and gaps that so small a cell can't show.", "Energies are electronic ones, extrapolated to no smearing, with no zero-point, thermal or entropy terms and no spin–orbit coupling. They hold for this slab and coverage, and the slab's size wasn't varied for this case.", "These are calculated steps on ideal slabs, and no forecast of whether or where a film grows, even where the methods agree. A rule that we built on such steps called 22 of 50 published cases of selective deposition rightly (44%), where always saying “no selectivity” gets 25.", "The SiO₂ slab isn't in its lowest form. The values here count from the slab as it was prepared, unless they say otherwise."], "coverages": {"about": "An energy of adding is the equation's, for each molecule that was added since the row before, and is negative where that is favourable. Heights are those of each molecule's top atom above the clean face's four highest heavy atoms. The hidden share and the widest opening (a circle's diameter) are of the molecules' van der Waals spheres, seen from straight above. The spacing is the mean distance to the nearest molecule's foot. Charges are Bader's, for each molecule's largest fragment. All but the energies are r²SCAN+rVV10's.", "in_order": [{"molecules": 0, "per_nm2": 0.0, "protons_on_the_face": {"O–H": 6}, "dipole_e_Å": -0.49, "levels_from_the_vacuum_eV": {"highest_filled": -8.16, "lowest_empty": -1.93}}, {"molecules": 1, "per_nm2": 0.7, "energy_of_adding_eV": {"r²SCAN+rVV10": 0.01, "rev-vdW-DF2": 0.04, "optB88-vdW": -0.16, "HSE06-D3(BJ)": -0.11, "ωB97M-V": -0.1}, "bonds_to_the_face": {"N–Si": {"for_each_molecule": 1.0, "mean_Å": 1.7}}, "heights_Å": [1.2], "spacing_Å": 12.0, "hidden_share": 0.26, "widest_opening_Å": 8.7, "charge_e": -0.78, "protons_on_the_face": {"O–H": 5}, "dipole_e_Å": -0.33, "levels_from_the_vacuum_eV": {"highest_filled": -5.46, "lowest_empty": -1.7}}, {"molecules": 2, "per_nm2": 1.4, "bonds_to_the_face": {"N–Si": {"for_each_molecule": 1.0, "mean_Å": 1.7}}, "heights_Å": [1.2, 2.9], "spacing_Å": 6.9, "hidden_share": 0.48, "widest_opening_Å": 4.9, "charge_e": -0.78, "protons_on_the_face": {"O–H": 4}, "dipole_e_Å": -0.33, "levels_from_the_vacuum_eV": {"highest_filled": -5.48, "lowest_empty": -1.67}}, {"molecules": 3, "per_nm2": 2.1, "bonds_to_the_face": {"N–Si": {"for_each_molecule": 1.0, "mean_Å": 1.7}}, "hydrogen_bonds": {"its N–H to the face's O": {"for_each_molecule": 0.3, "mean_Å": 2.16}}, "heights_Å": [1.3, 3.2, 4.1], "spacing_Å": 3.8, "hidden_share": 0.61, "widest_opening_Å": 4.3, "charge_e": -0.79, "protons_on_the_face": {"O–H": 3}, "dipole_e_Å": -0.46, "levels_from_the_vacuum_eV": {"highest_filled": -5.58, "lowest_empty": -1.8}}, {"molecules": 4, "per_nm2": 2.8, "bonds_to_the_face": {"N–Si": {"for_each_molecule": 1.0, "mean_Å": 1.71}}, "hydrogen_bonds": {"the face's O–H to its N": {"for_each_molecule": 0.2, "mean_Å": 1.81}, "its N–H to the face's O": {"for_each_molecule": 0.2, "mean_Å": 2.16}}, "heights_Å": [1.3, 3.3, 4.1, 5.5], "spacing_Å": 3.8, "hidden_share": 0.73, "widest_opening_Å": 3.4, "charge_e": -0.78, "protons_on_the_face": {"O–H": 2}, "dipole_e_Å": -0.63, "levels_from_the_vacuum_eV": {"highest_filled": -5.69, "lowest_empty": -2.0}}, {"molecules": 5, "per_nm2": 3.4, "is": "the full layer", "bonds_to_the_face": {"N–Si": {"for_each_molecule": 1.0, "mean_Å": 1.7}}, "hydrogen_bonds": {"the face's O–H to its N": {"for_each_molecule": 0.2, "mean_Å": 2.02}, "its N–H to the face's O": {"for_each_molecule": 0.2, "mean_Å": 2.16}}, "heights_Å": [1.9, 3.2, 4.3, 5.4, 5.6], "spacing_Å": 3.9, "hidden_share": 0.82, "widest_opening_Å": 3.5, "charge_e": -0.79, "protons_on_the_face": {"O–H": 1}, "dipole_e_Å": -0.77, "levels_from_the_vacuum_eV": {"highest_filled": -5.61, "lowest_empty": -2.25}}, {"molecules": 6, "per_nm2": 4.1, "is": "one more than the full layer", "bonds_to_the_face": {"N–Si": {"for_each_molecule": 1.0, "mean_Å": 1.7}}, "hydrogen_bonds": {"its N–H to the face's O": {"for_each_molecule": 0.2, "mean_Å": 2.18}}, "heights_Å": [1.2, 3.0, 4.3, 5.0, 5.5, 5.6], "spacing_Å": 3.2, "hidden_share": 0.89, "widest_opening_Å": 2.6, "charge_e": -0.79, "dipole_e_Å": -1.06, "levels_from_the_vacuum_eV": {"highest_filled": -5.82, "lowest_empty": -2.59}}]}, "full_layer": {"criterion": "By our own criterion the layer is full once further molecules would each gain over 0.6 eV less than the first, on average. That includes 0.1 eV, as its first molecule lies deeper than in the separate calculation on the clean face. The rest is the least limit that we use.", "molecules": 5, "per_nm2": 3.4, "count_by_each_method_among_the_listed_coverages": {"r²SCAN+rVV10": 5, "rev-vdW-DF2": 5, "optB88-vdW": 5, "HSE06-D3(BJ)": 5, "ωB97M-V": 5}}, "values": [{"quantity": "the energy of adding the first molecule", "eV": {"r²SCAN+rVV10": 0.01, "rev-vdW-DF2": 0.04, "optB88-vdW": -0.16, "HSE06-D3(BJ)": -0.11, "ωB97M-V": -0.1}, "agreement": "The slab's 5 methods with dispersion disagree on the sign, and span 0.20 eV."}, {"quantity": "the mean energy of adding a molecule, up to the full layer", "eV": {"r²SCAN+rVV10": 0.19, "rev-vdW-DF2": 0.18, "optB88-vdW": 0.02, "HSE06-D3(BJ)": 0.06, "ωB97M-V": 0.07}, "agreement": "The slab's 5 methods with dispersion agree on the sign, and span 0.17 eV, or 89% of r²SCAN+rVV10's value."}], "structure": {"about": "The full layer as r²SCAN+rVV10 relaxed it, in Å, without the hydrogens on carbon. The vacuum lies along +z.", "cell_in_the_plane": [[12.05, 0.0], [-0.18, 12.04]], "molecules": ["N 10.97 0.95 16.06; C 12.29 0.74 16.46; C 12.57 0.17 17.70; C 13.88 0.00 18.13; C 14.92 0.39 17.29; F 16.19 0.21 17.70; C 14.68 0.97 16.06; C 13.36 1.15 15.65; H 10.31 1.00 16.83", "N 7.24 10.25 14.90; C 7.61 9.98 16.22; C 8.95 9.71 16.53; C 9.35 9.46 17.83; C 8.39 9.46 18.83; F 8.77 9.22 20.11; C 7.06 9.72 18.56; C 6.67 9.98 17.26; H 7.98 10.10 14.23", "N 11.48 5.13 15.93; C 11.36 5.13 17.34; C 11.89 4.08 18.09; C 11.76 4.07 19.47; C 11.11 5.12 20.09; F 10.97 5.10 21.43; C 10.58 6.17 19.38; C 10.70 6.17 18.00; H 12.12 4.42 15.60", "N 7.12 2.83 16.25; C 7.66 2.61 17.52; C 7.78 3.67 18.42; C 8.31 3.48 19.68; C 8.74 2.22 20.04; F 9.29 2.04 21.26; C 8.63 1.14 19.19; C 8.08 1.33 17.93; H 6.81 3.78 16.11", "N 7.24 6.53 15.57; C 5.93 6.06 15.66; C 5.12 6.38 16.76; C 3.85 5.83 16.89; C 3.41 4.94 15.92; F 2.19 4.36 16.06; C 4.16 4.63 14.81; C 5.42 5.21 14.67; H 7.48 7.25 16.23"], "atoms_of_the_face_that_they_are_bonded_to": "Si 5.95 11.24 14.39; Si 10.24 0.73 14.54; Si 8.48 5.94 14.56; Si 7.28 1.88 14.86; Si 11.29 6.50 14.92"}, "notes_on_the_results": {"doubts": ["By r²SCAN+rVV10 this form wouldn't be taken up in 100 s at 100 Pa and then stay for a second, between 100 and 300 °C, so the layer may not form.", "At 200 °C, with the inhibitor at 100 Pa and what it gives off at 0.1 Pa, this layer's free energy is about 0.5 eV a cell above that of a layer of 1 molecule, by r²SCAN+rVV10 and a lone molecule's thermal terms. So it would fill only with more of the inhibitor, or less of that gas."]}, "run_times": ["search for a layer's packing with the learned potential PET-MAD and D3(BJ), 7 runs (114 to 192 atoms): 3 to 513 s each on 32 vCPUs (Intel Xeon).", "r²SCAN+rVV10 relaxation, with the learned potential PET-MAD choosing the steps, 3 runs (101 to 145 atoms): 21 to 101 s each on 16 vCPUs (AMD EPYC).", "r²SCAN+rVV10 single point, with a search for lower electronic states, 9 runs (101 to 167 atoms): 51 to 315 s each on 16 vCPUs (AMD EPYC, Intel Xeon).", "anneals by molecular dynamics, and relaxations with a learned potential, and not DFT, 6 runs (112 to 167 atoms): 129 to 177 s each on one shared H100.", "r²SCAN+rVV10 start of a relaxation, with the learned potential PET-MAD choosing the steps, 30 runs (112 to 167 atoms): 35 to 312 s each on 16 vCPUs (AMD EPYC, Intel Xeon).", "r²SCAN+rVV10 relaxation of a molecule in the DFT code, with the learned potential PET-MAD choosing the steps, 2 runs (3 to 14 atoms): 52 to 92 s each on 8 vCPUs (Intel Xeon).", "r²SCAN+rVV10 single point of a molecule in the DFT code, with a search for lower electronic states, 2 runs (3 to 14 atoms): 39 to 164 s each on 8 vCPUs (Intel Xeon).", "search for a layer's weakest molecule with the learned potential PET-MAD and D3(BJ) (166 atoms): 68 s on 16 vCPUs (Intel Xeon).", "rev-vdW-DF2 single point, with a search for lower electronic states, 8 runs (101 to 167 atoms): 34 to 263 s each on 16 vCPUs (AMD EPYC, Intel Xeon).", "optB88-vdW single point, with a search for lower electronic states, 8 runs (101 to 167 atoms): 37 to 191 s each on 16 vCPUs (AMD EPYC, Intel Xeon).", "HSE06-D3(BJ) single point, with a search for lower electronic states (101 atoms): 13 s on one H200.", "ωB97M-V single point, with a search for lower electronic states (101 atoms): 29 s on one H100.", "HSE06-D3(BJ) single point, with a search for lower electronic states, 7 runs (112 to 167 atoms): 283 to 767 s each on 16 vCPUs (AMD EPYC, Intel Xeon).", "ωB97M-V single point, with a search for lower electronic states, 7 runs (112 to 167 atoms): 601 to 2,244 s each on 16 vCPUs (AMD EPYC, Intel Xeon).", "rev-vdW-DF2 single point of a molecule in the DFT code, with a search for lower electronic states, 2 runs (3 to 14 atoms): 52 to 87 s each on 8 vCPUs (Intel Xeon).", "optB88-vdW single point of a molecule in the DFT code, with a search for lower electronic states, 2 runs (3 to 14 atoms): 37 to 72 s each on 8 vCPUs (Intel Xeon).", "HSE06-D3(BJ) single point of a molecule in the DFT code, with a search for lower electronic states, 2 runs (3 to 14 atoms): 36 to 113 s each on 8 vCPUs (Intel Xeon).", "ωB97M-V single point of a molecule in the DFT code, with a search for lower electronic states, 2 runs (3 to 14 atoms): 123 to 200 s each on 8 vCPUs (Intel Xeon)."]}